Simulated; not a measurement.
{"fragment": "Ni(acac)", "formula": "NiC5H7O2", "abbreviations": {"acac": "acetylacetonate, C5H7O2"}, "face": "NiSi₂(111)", "about": "Part of a network of reactions for the thermal atomic layer deposition of NiSi2 on itself. The slab was cut from the crystal at rev-vdW-DF2's lattice (a = 5.437 Å), and is 10.9 Å thick, with its lowest 50% of atoms held and Si outermost. In rev-vdW-DF2 it had the lowest surface energy of 18 endings of 9 low-index faces that aren't polar, each in its smallest cell, at chemical potentials midway between those of the film's equilibria with its two neighbouring solids. In rev-vdW-DF2's tests of this slab with Cl, CO and an adatom, a finer k-mesh than the energies' moved an energy of adsorption by up to 0.02 eV (2.5%), a wider cell (where the site was the same) by 0.009 eV (1.1%), and more held layers by 0.01 eV (1.2%), where the percentages are of those energies' mean size.", "method": "Plane-wave PAW DFT. rev-vdW-DF2 made the structures and vibrations, from starts that learned potentials proposed, and r²SCAN+rVV10, optB88-vdW and RPBE are single points on those structures. optB88-vdW is close kin to rev-vdW-DF2, so their agreement shows little, and RPBE has no dispersion, so it binds large fragments too weakly. A star marks what is adsorbed. Each fragment is alone in its cell on a clean face, where a film that grows is crowded and rough. Energies are electronic, with no zero-point energy unless they say so. The slab is Ni36Si72, with its lowest 54 atoms held, in a cell of 1.15 nm² by 30 Å, with a dipole correction. Its k-mesh is 2×2 shifted for structures and 3×3 shifted for energies, which are extrapolated from a Gaussian smearing of 0.2 eV. Each energy had a search for lower electronic states. rev-vdW-DF2's also tested for a magnet, and the other methods have spin only where it found one. Free molecules and solids were relaxed in rev-vdW-DF2 too, in cells and meshes of their own, and each method has one cutoff for them and the slab. Atoms count as bonded within 1.22 times the sum of their covalent radii plus 0.1 Å, and hollows of different stacking aren't told apart. Wavenumbers are with the slab held still, so by the reduced mass the stretch of a bond to one of its atoms is too low, by up to about half where that atom is much the lighter.", "search": "The learned potential PET-MAD relaxed 112 starts, which were made by docking it at random sites. It then tried 96 changes to the lowest. Another learned potential relaxed 144 more starts. DFT relaxed 6 of the proposed structures. Its state came from none of those searches' starts, but from a second search or a saddle's descent.", "known_errors": ["Against 9 binding energies of H, O and small molecules on Ru, Rh and Ir, derived from measurements, the mean absolute error was 0.33 eV (29% of the mean size) in rev-vdW-DF2, 0.49 (43%) in r²SCAN+rVV10, 0.33 (29%) in optB88-vdW and 0.29 (25%) in RPBE. In rev-vdW-DF2, all of them were too strong. RPBE's error is mostly that of NH₃ and two alkanes, which it binds too weakly or not at all. In rev-vdW-DF2, 7 differences between them of over 0.2 eV (0.61 on average) were 25% off, and 100% had the right sign. So rev-vdW-DF2 missed our pass mark (0.2 eV and 25%, with differences under 50% off and 85% right in sign). Trends between faces are barely tested. No measured case had a halogen, a precursor or a large ligand, or was on Mo or a compound.", "In all 26 whole reactions that were checked against tabulated enthalpies (of metal halides, carbonyls and RuO₄), all four methods put the way from the gaseous precursor to the film too far uphill, by a mean 1.6 to 1.9 eV a molecule (47% to 57% of the mean size). Their spread doesn't show this error, and how it's shared among the steps is unknown.", "A random 75 early fragments were searched again, about three times as hard and from another seed. In rev-vdW-DF2 that found a state over 0.1 eV lower (3% of a mean formation energy) in 6 of them, by at most 0.8 eV. The larger ones among them had had about 50 to 65 starts on PET-MAD, where later ones have 112."], "first_starts_that_became_something_else_on_PET-MAD": {"Ni* + acac*": 7}, "formation_energy_eV": {"reaction": "Ni(solid) + 5 CH4(g) + 2 H2O(g) → Ni(acac)* + 8.5 H2(g)", "rev-vdW-DF2": 3.59, "r²SCAN+rVV10": 4.14, "optB88-vdW": 3.39, "RPBE": 5.5, "range": "2.11 eV, 51% of their mean size (0.75 eV without RPBE)", "signs": "agree"}, "in_rev-vdW-DF2": {"bonded": "Ni to 3 Ni and 4 Si; C to 1 Si; O to 1 Si (×2)", "bonds_to_the_slab_Å": {"Ni1–Si(s)": [2.28, 2.28, 2.31, 2.37], "Ni1–Ni(s)": [2.61, 2.61, 2.66], "C6–Si(s)": [2.43], "O7–Si(s)": [1.68], "O15–Si(s)": [1.7]}, "own_bonds_Å": {"Ni1–C6": 2.08, "C2–C6": 1.52, "C6–O7": 1.44, "C6–C8": 1.46, "C8–C10": 1.37, "C10–C11": 1.49, "C10–O15": 1.36}, "bader_charge_e": -1.78, "bader_charges_e": {"Ni1": -0.16, "C2": 0.04, "C6": 0.33, "O7": -1.29, "C8": -0.02, "C10": 0.54, "C11": 0.03, "O15": -1.35}, "work_function_eV": {"clean": 4.74, "with_it": 4.37}, "d_band_centre_of_the_bonded_atoms_when_clean_eV": -2.67, "largest_move_of_a_slab_atom_Å": 0.19, "poses_and_their_eV_above_it_on_the_structures_mesh": [["Ni to 3 Ni and 4 Si; C to 1 Si; O to 1 Si (×2)", 0.0], ["Ni to 3 Ni and 4 Si; O to 1 Si", 0.36], ["Ni to 3 Ni and 4 Si; O to 1 Si", 0.45], ["Ni to 3 Ni and 4 Si; C to 1 Si (×2); O to 1 Si", 0.55]], "structure_Å": "Ni1 0.00 0.00 0.66; C2 0.88 -1.01 3.24; H3 0.78 -1.69 4.11; H4 1.83 -1.24 2.74; H5 0.91 0.03 3.61; C6 -0.30 -1.24 2.31; O7 -0.26 -2.58 1.80; C8 -1.59 -0.80 2.83; H9 -1.51 0.02 3.56; C10 -2.87 -1.23 2.59; C11 -4.06 -0.63 3.27; H12 -4.74 -0.19 2.53; H13 -3.77 0.14 4.00; H14 -4.63 -1.42 3.79; O15 -3.17 -2.21 1.71; Si(s) 0.10 0.00 -1.62; Ni(s) -1.81 -1.09 -0.87; Ni(s) 1.97 -1.16 -0.71; Ni(s) 0.07 2.20 -0.73; Si(s) 0.01 -2.32 0.16; Si(s) -1.89 1.11 0.03; Si(s) 1.97 1.07 0.10; Si(s) -3.67 -2.23 0.08"}, "run_times": ["a search for a fragment's poses with the learned potential PET-MAD (123 atoms): 1,473 s on 16 vCPUs (Intel Xeon).", "relaxations with a learned potential, and not DFT (123 atoms): 36 s on one shared H100.", "rev-vdW-DF2 relaxation of a slab, 7 runs (108 to 123 atoms): 33 to 418 s each on 16 vCPUs (AMD EPYC, Intel Xeon).", "rev-vdW-DF2 single point on a slab, with a search for lower electronic states, 3 runs (108 to 123 atoms): 26 to 335 s each on 16 vCPUs (AMD EPYC).", "r²SCAN+rVV10 single point on a slab, with a search for lower electronic states, 2 runs (108 to 123 atoms): 154 to 505 s each on 16 vCPUs (AMD EPYC, Intel Xeon).", "optB88-vdW single point on a slab, with a search for lower electronic states, 2 runs (108 to 123 atoms): 47 to 75 s each on 16 vCPUs (AMD EPYC).", "RPBE single point on a slab, with a search for lower electronic states, 2 runs (108 to 123 atoms): 34 to 160 s each on 16 vCPUs (AMD EPYC, Intel Xeon).", "rev-vdW-DF2 force constants of an adsorbate by finite differences in the DFT code, 3 runs (123 atoms): 592 to 922 s each on 16 vCPUs (AMD EPYC, Intel Xeon)."]}